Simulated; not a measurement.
{"formula": "VFeBeAl", "space_group": "F-43m", "property": "spin–orbit splittings at the band edges", "method": {"name": "r²SCAN with spin–orbit coupling", "program": "dft", "known_error": "In our tests on 11 semiconductors with no atom heavier than tellurium, r²SCAN's split-off energies were typically 5% under the measured ones (in Carrier and Wei, arXiv:cond-mat/0403409), while its gaps are usually too narrow, and its spin splittings have had only one test against measurement (Sakano et al., arXiv:1205.3005)."}, "notes": ["The bands, and so the gap, were made self-consistent with spin–orbit coupling, with no atom moved.", "The remaining notes are on the crystal's structure and ground state.", "r²SCAN puts the magnetic metals Cr, Fe and Co too low in energy beside many of their compounds, so one that has been made can seem unstable, most of all where that element is among its competing phases.", "In an intermetallic compound, boride, carbide or silicide of a transition metal, the gap in r²SCAN can be too wide as well as too narrow."], "structure": {"cell": {"a": 5.618}, "sites": [["V", "4a", 0, 0, 0], ["Fe", "4c", 0.25, 0.25, 0.25], ["Be", "4d", 0.75, 0.75, 0.75], ["Al", "4b", 0.5, 0.5, 0.5]], "relaxed_in": "r²SCAN", "starting_structure": "a calculated one from the Open Quantum Materials Database"}, "values": {"r²SCAN_gap_without_the_coupling_eV": 0.46, "r²SCAN_gap_with_the_coupling_eV": 0.45, "valence_top_at": "W", "conduction_bottom_at": "X", "valence_spin_splitting_meV": 23, "conduction_spin_splitting_meV": 0, "conduction_spin_splitting_coefficient_α_eV_Å": "under 0.05"}, "ground_state": {"method": "r²SCAN", "program": "dft", "energy_above_hull_meV_per_atom": 57, "magnetic_order": "none"}, "notes_on_the_results": {"notes": ["Without the coupling, neither edge is a threefold level that lies clear of the other bands, so no split-off energy is given.", "Spins at the valence edge: the band's two branches lie 23 meV apart. The edge is a valley away from the k-points at which time reversal makes them meet, so it has no linear coefficient.", "Spins at the conduction edge: the band's two branches lie within 1 meV of each other. Near X they have no splitting that is linear in k, or one with a coefficient under 0.05 eV Å. The fit gives about 0.043, which is too small to be resolved here."]}, "run_times": {"this_property": ["r²SCAN+SOC single point with band energies (4 atoms, 7×7×7 k-mesh, with a search for the band edges over many further k-points): 9 s on 4 vCPUs (Intel Xeon)."]}}